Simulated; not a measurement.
{"formula": "RbMnCl3", "space_group": "P6_3/mmc", "property": "electric field gradients and quadrupole couplings", "method": {"name": "r²SCAN+U+rVV10 (U = 1.7 eV on Mn)", "program": "dft", "known_error": "In our tests on 74 crystals, none a known magnet or with a U, 83 quadrupole couplings lay typically 10% from the measured ones, but small ones can be far off, and in four salts with nearly degenerate d orbitals Fe's Mössbauer splittings were mostly 1.6 to 3 times too large."}, "notes": ["The gradients are for atoms at rest. Vzz is the tensor's principal value of largest size. A coupling is the size of eQVzz/h, for the isotope's tabulated quadrupole moment Q (Stone, IAEA, INDC(NDS)-0833, 2021). A site's number counts its element's sites in the structure's order.", "The gradients are those of the magnetic state, whose order, uneven filling of the orbitals or slight distortion can give a site a gradient or an asymmetry that the structure's symmetry forbids. Where it makes a site's atoms differ, the largest is given. An NQR line leaves out the hyperfine field of that order, which would split it.", "The remaining notes are on the crystal's structure and ground state.", "In our tests on five chlorides and bromides, the gap in r²SCAN with a U was up to 1.5 eV too narrow.", "r²SCAN+U+rVV10 can choose the wrong magnetic order, or give one to a crystal that really has none."], "structure": {"cell": {"a": 7.115, "c": 17.742}, "sites": [["Rb", "2b", 0, 0, 0.25], ["Rb", "4f", "1/3", "2/3", 0.086], ["Mn", "2a", 0, 0, 0], ["Mn", "4f", "1/3", "2/3", 0.6614], ["Cl", "6h", 0.5042, 0.0084, 0.25], ["Cl", "12k", 0.1659, 0.3318, 0.5821]], "relaxed_in": "r²SCAN+U+rVV10 (U = 1.7 eV on Mn)", "starting_structure": "a calculated one from the Materials Project"}, "values": {"sites": {"Rb1": {"Vzz_1e21_V_per_m2": 0.66, "asymmetry": 0.0, "isotope": "87Rb", "quadrupole_coupling_size_MHz": 2.12, "highest_NQR_line_MHz": 1.06}, "Rb2": {"Vzz_1e21_V_per_m2": 0.43, "asymmetry": 0.0, "isotope": "87Rb", "quadrupole_coupling_size_MHz": 1.39, "highest_NQR_line_MHz": 0.694}, "Mn1": {"Vzz_1e21_V_per_m2": -0.05, "asymmetry": 0.0, "isotope": "55Mn", "quadrupole_coupling_size_MHz": 0.397, "highest_NQR_line_MHz": 0.119}, "Mn2": {"Vzz_1e21_V_per_m2": -0.196, "asymmetry": 0.0, "isotope": "55Mn", "quadrupole_coupling_size_MHz": 1.57, "highest_NQR_line_MHz": 0.47}, "Cl1": {"Vzz_1e21_V_per_m2": -5.41, "asymmetry": 0.33, "Vzz_axis": "at right angles to c", "isotope": "35Cl", "quadrupole_coupling_size_MHz": 10.7, "highest_NQR_line_MHz": 5.44}, "Cl2": {"Vzz_1e21_V_per_m2": 9.49, "asymmetry": 0.02, "Vzz_axis": "towards a neighbouring Mn", "isotope": "35Cl", "quadrupole_coupling_size_MHz": 18.8, "highest_NQR_line_MHz": 9.38}}}, "ground_state": {"method": "r²SCAN+U+rVV10", "program": "dft", "energy_above_hull_meV_per_atom": 0, "magnetic_order": "antiferromagnetic"}, "notes_on_the_results": {"notes": ["By Löwdin's projections, Cl1's p orbital along the axis of Vzz holds 1.95 electrons, and the two across it 1.87 each on average; Cl2's p orbital along the axis of Vzz holds 1.81 electrons, and the two across it 1.95 each on average. These counts move charge from anions to cations, so they compare only between sites with like neighbours, and to about 0.03 electron. In our tests an imbalance of under 0.2 electron followed the gradient poorly."]}, "run_times": {"this_property": ["r²SCAN+U+rVV10 single point with electric field gradients (30 atoms, 81 k-points, spin-polarised): 47 s on 16 vCPUs (AMD EPYC).", "r²SCAN+U+rVV10 single point (30 atoms, 81 k-points, spin-polarised): 57 s on 16 vCPUs (AMD EPYC).", "Together these used 28 vCPU-minutes."]}}